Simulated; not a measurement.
{"material": "amorphous SiO₂/largely crystalline HfO₂ with an oxide layer of Sr, at 3.6×10¹⁴ cations/cm²", "family": "thinner and thicker dipole layers between amorphous silica and largely crystalline hafnia", "design": {"dopant": "Sr", "codopant": null, "share": 50, "cations": 4}, "added_cations_1e14_per_cm2": {"Sr": 3.63}, "method": "Learned potentials made this structure. NEP89 quenched the two films, and PET-MAD relaxed them, and then, with every mass set to 25 u, melted the middle of the stack at 5000 K, held it at 3200 K for 4.5 ps, cooled it to 1400 K in 9 ps and then to 100 K, and relaxed it. r²SCAN at 500 eV (PAW, Γ point, dipole correction) then relaxed it for up to 12 steps, towards 0.12 eV/Å. Atoms tagged 0 stayed where the potentials put them, and those tagged 2 moved as one body. The undoped stacks' and crystalline oxides' values were calculated beforehand in the DFT code, with the same PAW files. A threshold shift is the vacuum step of a blank, which is the same stack with a layer of HfO₂, less this stack's. The blank's layer has as many cations as this one. What HSE06 adds to the blank is taken from a blank with eight. No cell was tested for whether bonds still join the silica to the hafnia.", "check_against_measurements": "At this dose the method failed its check. With La, Al and Y, mean shifts from the blank were 0.165 V off, where predicting no shift gives 0.166, though the three came out in the measured order. From the stack with no layer, which wasn't the check's zero, they were 0.05 V off. The measured values were interpolated or scaled from other doses, and the other elements and quantities are unchecked at this one. Measured with Sr alone, in other stacks: the most negative of five caps of unknown dose (Kirsch et al., Applied Physics Letters, 2008), whose shifts were 0.25 to 0.6 V in size (Sivasubramani et al., VLSI Symposium 2007).", "limits": "There is no silicon channel, gate metal or fixed charge, and the layer was put at the interface by hand. The potentials have no explicit long-range electrostatics. PET-MAD's energies favour large dipoles more than r²SCAN's do, so it probably exaggerates differences between layers. The slab's free faces can set its gap. The melt's height is fixed by an assumed volume for each oxide, which the added thickness mostly repeats.", "note": "This is one small glass. Its step scatters from glass to glass by 0.6 to 1.2 V, depending on the layer, so only the mean of many is a prediction. A state's shares are as the DFT code divides it among the atoms, and another division would give other shares.", "zero_of_the_shifts": "The blank only adds HfO₂ to HfO₂, which should shift nothing, yet its vacuum step lies 0.21 ± 0.05 V from that of the stack with no layer, for an unknown cause. So the zero of these shifts is unsure by about that much, and those from the blank were mostly more negative than the measured ones.", "threshold_shift_of_all_cells_V": {"mean": -0.639, "standard_error": 0.076, "cells": 128, "mean_from_the_stack_with_no_layer": -0.425}, "r2SCAN": {"vacuum_step_hafnia_less_silica_eV": -0.21, "slab_gap_eV": 4.088, "highest_filled_state_shares": {"O": 0.93, "Si": 0.06, "Hf": 0.0, "Sr": 0.01}, "lowest_empty_state_shares": {"O": 0.62, "Si": 0.32, "Hf": 0.03, "Sr": 0.03}, "threshold_shift_V": -1.145, "largest_force_left_eV_per_angstrom": 0.107, "dopants": {"Sr": {"effective_coordination_number": 5.22, "oxygen_bond_angstrom": 2.509, "share_of_its_oxygens_on_Si": 0.63, "share_of_its_oxygens_on_Hf": 0.58}}, "Si_O_Si_bridges": 43, "oxygens_on_one_Si": 10, "O_O_bonds": 0}, "structure_from_the_learned_potentials": {"cell_angstrom": [10.5, 10.5, 28.0], "elements": "O O O O O O Si Si O Si Si O Si Si O O O Si O O O O O Si O Si O O O O O O Si O O Si Si Si O Si O O O O Si O O O Si O O Si Si Si O Si O O O Si O Si O O O Si O O O Si O O O Hf O Hf O O Hf O O O O O Hf Hf O O O O O O Hf O Hf O O O O Hf O O O O O O Hf Hf Hf Hf O O Hf O O O Hf Hf O O O Hf O O O Hf Hf Hf O Hf O O O Hf Hf O O Hf O O O O O Hf O Sr Sr O O O Sr Sr", "tags": "01001011010111000000111110000110010111011001010100001110001000111111111121122112221212221211211211112221111212112222212221212222212112111211211111111111", "positions_angstrom": [[6.141, 8.973, 7.414], [10.127, 4.016, 11.517], [9.391, 1.949, 9.174], [10.166, 5.298, 6.368], [0.703, 7.584, 9.903], [6.963, 2.756, 8.527], [8.327, 3.228, 9.394], [1.874, 9.437, 12.334], [1.742, 6.793, 5.596], [4.257, 8.786, 10.654], [8.683, 5.002, 6.974], [8.584, 0.495, 11.282], [9.31, 3.944, 12.962], [3.823, 8.502, 14.574], [5.403, 3.307, 6.569], [3.148, 7.397, 7.773], [1.824, 9.548, 8.097], [3.17, 6.574, 6.368], [3.683, 3.306, 8.547], [4.172, 9.455, 9.164], [5.218, 9.66, 11.532], [6.768, 8.1, 15.754], [9.152, 6.883, 11.501], [3.331, 3.602, 10.085], [4.5, 4.553, 10.768], [0.199, 6.823, 6.118], [8.494, 9.266, 6.69], [4.538, 7.1, 5.64], [6.724, 8.22, 5.119], [1.906, 4.334, 10.18], [3.952, 1.859, 13.404], [7.877, 6.436, 6.753], [0.592, 8.653, 8.684], [1.979, 3.408, 12.58], [10.077, 9.801, 9.168], [9.043, 0.449, 9.705], [0.201, 7.31, 11.401], [6.377, 6.976, 14.659], [7.638, 0.006, 8.928], [7.753, 6.262, 12.049], [2.972, 8.13, 15.901], [3.407, 5.007, 6.62], [8.854, 4.558, 8.548], [1.169, 6.077, 12.02], [5.357, 8.448, 6.057], [8.99, 2.379, 13.251], [4.016, 9.436, 6.399], [2.68, 8.967, 11.044], [8.147, 7.855, 5.908], [7.968, 3.675, 6.289], [6.979, 1.038, 6.581], [7.304, 10.127, 7.402], [2.734, 1.934, 12.4], [5.326, 5.828, 10.05], [1.837, 8.341, 18.376], [4.506, 4.257, 7.536], [0.11, 7.644, 7.52], [5.345, 5.358, 8.449], [7.121, 7.203, 13.197], [3.329, 9.028, 7.848], [9.567, 7.525, 5.14], [6.842, 2.643, 6.917], [7.714, 3.182, 10.818], [6.415, 1.855, 12.492], [6.49, 5.432, 15.117], [7.971, 1.269, 12.644], [3.354, 2.152, 10.848], [4.773, 7.237, 14.191], [6.759, 6.017, 10.765], [1.146, 4.462, 11.609], [4.512, 7.177, 10.39], [1.815, 0.574, 12.444], [10.337, 3.619, 22.879], [0.005, 9.354, 17.696], [10.375, 10.378, 19.271], [10.335, 10.309, 21.354], [5.086, 9.191, 21.066], [3.343, 4.558, 15.15], [3.166, 4.201, 17.041], [5.085, 6.469, 20.867], [5.086, 3.939, 21.057], [6.834, 3.62, 22.877], [3.549, 2.657, 18.649], [8.585, 9.194, 21.061], [3.32, 9.401, 17.467], [6.835, 5.058, 21.347], [10.338, 6.425, 22.819], [10.333, 1.176, 22.831], [5.096, 0.095, 17.208], [1.584, 9.189, 21.062], [6.857, 5.19, 19.316], [10.272, 2.301, 18.579], [1.585, 7.717, 22.451], [10.02, 7.43, 17.916], [1.388, 6.444, 18.718], [8.586, 3.944, 21.065], [5.882, 2.586, 15.316], [8.602, 10.077, 17.288], [8.38, 5.047, 17.072], [6.683, 9.159, 17.469], [5.093, 1.218, 20.87], [8.585, 6.472, 20.864], [3.332, 8.865, 22.881], [6.817, 0.028, 19.18], [8.31, 2.336, 16.678], [0.419, 8.69, 12.256], [5.084, 1.383, 18.811], [1.585, 2.47, 22.456], [5.261, 6.306, 18.756], [5.085, 7.718, 22.454], [10.346, 5.244, 19.276], [7.563, 0.256, 13.855], [10.338, 5.056, 21.348], [3.336, 6.423, 22.823], [1.59, 6.466, 20.865], [10.334, 8.866, 22.878], [3.335, 10.303, 21.353], [5.691, 0.956, 14.206], [6.835, 6.426, 22.822], [6.836, 8.867, 22.88], [8.586, 1.224, 20.87], [1.654, 1.585, 18.56], [1.587, 3.937, 21.061], [4.784, 8.112, 17.999], [3.337, 3.617, 22.878], [3.336, 5.055, 21.348], [8.585, 7.722, 22.449], [5.087, 2.472, 22.452], [3.338, 1.175, 22.822], [8.466, 1.415, 18.438], [1.582, 1.217, 20.873], [3.306, 0.092, 19.193], [7.132, 7.583, 18.565], [6.836, 10.31, 21.355], [6.838, 3.802, 16.659], [1.552, 0.062, 17.097], [3.286, 5.581, 19.071], [8.586, 2.471, 22.456], [2.566, 8.631, 13.548], [6.63, 2.582, 18.432], [6.84, 1.177, 22.83], [1.854, 2.702, 16.907], [4.579, 9.884, 14.722], [8.584, 6.152, 18.674], [10.265, 4.566, 14.092], [10.264, 3.638, 16.375], [5.77, 1.213, 10.302], [7.963, 4.844, 12.796], [1.574, 5.482, 16.995], [5.148, 4.824, 17.383], [5.096, 4.182, 13.546], [1.66, 6.138, 14.63]]}, "structure_after_r2SCAN": {"cell_angstrom": [10.5, 10.5, 28.0], "elements": "O O O O O O Si Si O Si Si O Si Si O O O Si O O O O O Si O Si O O O O O O Si O O Si Si Si O Si O O O O Si O O O Si O O Si Si Si O Si O O O Si O Si O O O Si O O O Si O O O Hf O Hf O O Hf O O O O O Hf Hf O O O O O O Hf O Hf O O O O Hf O O O O O O Hf Hf Hf Hf O O Hf O O O Hf Hf O O O Hf O O O Hf Hf Hf O Hf O O O Hf Hf O O Hf O O O O O Hf O Sr Sr O O O Sr Sr", "tags": "01001011010111000000111110000110010111011001010100001110001000111111111121122112221212221211211211112221111212112222212221212222212112111211211111111111", "positions_angstrom": [[6.141, 8.973, 7.414], [10.206, 3.906, 11.594], [9.391, 1.949, 9.174], [10.166, 5.298, 6.368], [0.681, 7.587, 9.924], [6.963, 2.756, 8.527], [8.328, 3.226, 9.392], [1.937, 9.369, 12.381], [1.742, 6.793, 5.596], [4.321, 8.766, 10.645], [8.683, 5.002, 6.974], [8.644, 0.453, 11.281], [9.391, 3.836, 13.037], [3.86, 8.354, 14.635], [5.403, 3.307, 6.569], [3.148, 7.397, 7.773], [1.824, 9.548, 8.097], [3.17, 6.574, 6.368], [3.683, 3.306, 8.547], [4.172, 9.455, 9.164], [5.298, 9.65, 11.498], [6.66, 7.851, 15.902], [9.168, 6.842, 11.589], [3.353, 3.578, 10.094], [4.527, 4.522, 10.768], [0.199, 6.823, 6.118], [8.494, 9.266, 6.69], [4.538, 7.1, 5.64], [6.724, 8.22, 5.119], [1.927, 4.304, 10.214], [4.034, 1.7, 13.361], [7.877, 6.436, 6.753], [0.592, 8.653, 8.684], [2.09, 3.369, 12.612], [10.077, 9.801, 9.168], [9.051, 0.444, 9.701], [0.218, 7.274, 11.442], [6.326, 6.742, 14.776], [7.638, 0.006, 8.928], [7.781, 6.166, 12.141], [3.011, 7.996, 15.962], [3.407, 5.007, 6.62], [8.854, 4.558, 8.548], [1.181, 6.03, 12.062], [5.357, 8.448, 6.057], [9.07, 2.266, 13.293], [4.016, 9.436, 6.399], [2.758, 8.89, 11.098], [8.147, 7.855, 5.908], [7.968, 3.675, 6.289], [6.979, 1.038, 6.581], [7.304, 10.127, 7.402], [2.794, 1.86, 12.396], [5.372, 5.793, 10.074], [1.732, 7.919, 18.539], [4.506, 4.257, 7.536], [0.11, 7.644, 7.52], [5.345, 5.358, 8.449], [7.11, 7.028, 13.333], [3.329, 9.028, 7.848], [9.567, 7.525, 5.14], [6.842, 2.643, 6.917], [7.716, 3.184, 10.813], [6.525, 1.759, 12.528], [6.442, 5.211, 15.243], [8.058, 1.152, 12.684], [3.38, 2.115, 10.835], [4.721, 7.01, 14.256], [6.786, 5.958, 10.841], [1.204, 4.417, 11.662], [4.586, 7.168, 10.353], [1.854, 0.516, 12.437], [10.231, 3.22, 23.093], [-0.106, 8.958, 17.913], [10.249, 9.976, 19.482], [10.229, 9.91, 21.568], [4.98, 8.792, 21.28], [3.299, 4.211, 15.36], [3.071, 3.828, 17.247], [4.979, 6.07, 21.081], [4.98, 3.541, 21.271], [6.728, 3.221, 23.091], [3.467, 2.262, 18.823], [8.479, 8.796, 21.275], [3.218, 9.007, 17.713], [6.729, 4.659, 21.561], [10.232, 6.026, 23.033], [10.227, 0.777, 23.045], [4.971, -0.318, 17.424], [1.479, 8.791, 21.276], [6.761, 4.775, 19.521], [10.168, 1.904, 18.763], [1.479, 7.318, 22.665], [9.912, 7.041, 18.176], [1.275, 6.031, 18.929], [8.48, 3.546, 21.279], [5.902, 2.306, 15.394], [8.493, 9.683, 17.5], [8.304, 4.647, 17.257], [6.565, 8.775, 17.686], [4.987, 0.82, 21.084], [8.48, 6.073, 21.078], [3.226, 8.466, 23.095], [6.71, -0.371, 19.389], [8.232, 1.94, 16.879], [0.472, 8.648, 12.287], [4.978, 0.979, 19.03], [1.48, 2.072, 22.67], [5.163, 5.894, 18.966], [4.979, 7.32, 22.668], [10.242, 4.831, 19.481], [7.669, 0.105, 13.858], [10.232, 4.657, 21.562], [3.23, 6.024, 23.037], [1.484, 6.068, 21.079], [10.228, 8.468, 23.092], [3.229, 9.905, 21.567], [5.767, 0.754, 14.179], [6.729, 6.027, 23.036], [6.73, 8.469, 23.094], [8.481, 0.825, 21.084], [1.55, 1.207, 18.759], [1.481, 3.538, 21.275], [4.661, 7.696, 18.218], [3.231, 3.218, 23.092], [3.23, 4.656, 21.562], [8.479, 7.323, 22.663], [4.981, 2.073, 22.666], [3.232, 0.776, 23.036], [8.378, 1.008, 18.638], [1.476, 0.818, 21.087], [3.2, -0.287, 19.416], [7.014, 7.151, 18.715], [6.73, 9.911, 21.569], [6.77, 3.406, 16.889], [1.437, -0.318, 17.337], [3.177, 5.156, 19.265], [8.48, 2.072, 22.67], [2.611, 8.592, 13.615], [6.526, 2.176, 18.614], [6.734, 0.778, 23.044], [1.746, 2.342, 17.104], [4.738, 9.667, 14.708], [8.484, 5.735, 18.885], [10.333, 4.4, 14.203], [10.178, 3.249, 16.455], [5.818, 1.241, 10.354], [8.058, 4.745, 12.858], [1.5, 5.141, 17.161], [5.07, 4.437, 17.561], [5.061, 4.0, 13.733], [1.741, 5.876, 14.826]]}, "run_times": ["melt and quench of 2 cells with the learned potential PET-MAD, 64 runs (152 atoms): 2,214 to 6,472 s each on 4 vCPUs (AMD EPYC, Intel Xeon).", "r²SCAN relaxation, 128 runs (152 atoms): 79 to 532 s each on 16 vCPUs (AMD EPYC, Intel Xeon).", "HSE06 single point, 4 runs (152 atoms): 392 to 471 s each on 16 vCPUs (AMD EPYC)."]}